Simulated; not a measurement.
{"formula": "ScMg2Ag6", "space_group": "C2/c", "property": "relaxed structure and formation energy", "method": {"name": "r²SCAN", "program": "dft", "known_error": "On alloys and other crystals with few anions or none in our tests, it missed measured formation enthalpies by 0.05 eV per atom and volumes by 1.5% on average. Its competing phases and elements may have used any of our builds. Put on one zero, their energies agreed within 0.13 meV per atom in nine of ten, but about one magnetic run in fifty ended in another state."}, "notes": ["A learned potential took the relaxation's first steps, and DFT finished it. No distortion of lower symmetry was looked for, except any that an order of spins or orbitals brings, so the crystal may be unstable against one.", "The hull is built from a list of measured and predicted phases of these elements, in the same method. Most of those were relaxed by a learned potential and then loosely by DFT, which in a few left the potential's cell as it was.", "In our tests the cohesive energies of 22 transition metals missed by 0.4 eV per atom on average, and a compound carries its elements' errors in proportion.", "The states at the Fermi level are averaged over about 0.1 eV.", "A label such as Ag1 counts that element's sites, in the structure's order.", "The formation energy is relative to hcp Sc (ferromagnetic in r²SCAN, unlike the real metal; the moments lower that metal by about 40 meV per Sc atom), hcp Mg and fcc Ag.", "Our list of phases has no other structure of this formula, so none was compared."], "values": {"formation_energy_eV_per_atom": -0.143, "energy_above_hull_meV_per_atom": 59, "cohesive_energy_eV_per_atom": 2.88, "band_gap_eV": 0.0, "states_at_fermi_level_per_eV_per_atom": 0.4, "unenhanced_sommerfeld_coefficient_mJ_per_K2_per_mol_of_atoms": 0.94, "density_g_per_cm3": 7.55, "volume_Å3_per_atom": 18.1, "magnetic_order": "none", "dimensions_of_bonding": 3, "is_polar": false, "nearest_neighbours_Å": {"Ag–Ag": 2.81, "Mg–Ag": 2.82, "Sc–Ag": 2.89}, "neighbours": {"Sc": "10 Ag (6 at 2.89, 2 at 2.94 and 2 at 2.97 Å), 2 Mg at 3.48 Å and 2 Sc at 3.53 Å", "Mg": "10 Ag at 2.82 to 3.00 Å", "Ag1": "5 Ag at 2.81 to 3.00 Å, 4 Mg at 2.84 to 3.00 Å and 1 Sc at 2.89 Å", "Ag2": "2 Mg at 2.85 and 2.92 Å, 5 Ag at 2.86 to 2.98 Å and 3 Sc (2 at 2.89 and 1 at 2.94 Å)", "Ag3": "4 Mg at 2.82 to 2.93 Å, 5 Ag at 2.86 to 2.96 Å and 1 Sc at 2.97 Å"}, "shortest_distances_of_other_pairs_Å": {"Mg–Mg": 3.46}, "lowest_mixture_of_other_formulas": [{"formula": "MgAg3", "space_group": "Cmcm", "share_of_atoms": 0.444, "formation_energy_eV_per_atom": -0.13, "structure_is_by_analogy": true}, {"formula": "ScAg2", "space_group": "I4/mmm", "share_of_atoms": 0.333, "formation_energy_eV_per_atom": -0.292, "structure_is_from": "the Materials Project"}, {"formula": "MgAg", "space_group": "Pm-3m", "share_of_atoms": 0.222, "formation_energy_eV_per_atom": -0.211, "structure_is_from": "the Materials Project"}], "energy_above_that_mixture_meV_per_atom": 59}, "structure": {"cell": {"a": 13.448, "b": 9.792, "c": 5.006, "beta": 98.76}, "sites": [["Sc", "4e", 0, 0.1271, 0.25], ["Mg", "8f", 0.1681, 0.3725, 0.0882], ["Ag", "8f", 0.0573, 0.3795, 0.5315], ["Ag", "8f", 0.1121, 0.1257, 0.8013], ["Ag", "8f", 0.2235, 0.1246, 0.3587]], "relaxed_in": "r²SCAN", "before_relaxation": {"source": "a calculated one from the Alexandria database", "space_group": "C2/c", "cell": {"a": 13.597, "b": 9.89, "c": 5.043, "beta": 98.81}, "sites": [["Sc", "4e", 0, 0.1263, 0.25], ["Mg", "8f", 0.1676, 0.3713, 0.0885], ["Ag", "8f", 0.0575, 0.3797, 0.5307], ["Ag", "8f", 0.1119, 0.1254, 0.8008], ["Ag", "8f", 0.2238, 0.1242, 0.3574]]}}, "notes_on_the_results": {"notes": ["No lower state came from starting with parallel or opposed spins."]}, "run_times": {"relaxation_and_ground_state": ["The learned potential PET-MAD, first guess at the structure, which DFT may not use (18 atoms): 9 s on 4 vCPUs (AMD EPYC).", "r²SCAN single point (18 atoms, 30 k-points, spin-polarised): 40 s on 4 vCPUs (Intel Xeon).", "r²SCAN single point, 11 runs: from 12 s (18 atoms, 128 k-points, light settings) to 2.2 min (36 atoms, 64 k-points, spin-polarised, light settings) on 16 vCPUs, summing to 9.8 min.", "r²SCAN relaxation, 2 runs (18 atoms): 29 s (135 k-points, 5 steps) and 49 s (288 k-points, 4 steps) on 16 vCPUs (Intel Xeon).", "r²SCAN single point with band energies (18 atoms, 147 k-points, bands at 228 k-points): 56 s on 16 vCPUs (Intel Xeon).", "Together these used 3.3 vCPU-hours."]}}